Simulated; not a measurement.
{"property": "core-level binding energies and their shifts (XPS)", "surface": "bare RuAl(110)", "species": "Hhfac (hexafluoroacetylacetone (enol)), adsorbed whole. 3 of its C are each bonded to 1 Ru of the surface; 1 of its O is bonded to 1 Al and 1 Ru of the surface.", "structure_from": "r²SCAN+rVV10 in our DFT code relaxed it, after a search with a learned potential. It's the lowest structure found in which the adsorbate stays whole, and its reactions, which may lead lower, weren't searched for. In that functional it lies at -2.52 eV from the clean slab and the free adsorbate.", "series": ["Core levels after adsorption of the β-diketones on bare RuAl(110), changing the end groups", "Core levels after adsorption of Hhfac on bare silicides and aluminides, changing the compound"], "slab": "The slab was cut from the bulk crystal, with 4 atomic layers. The lowest 2 are held at the bulk's places. Here its cell has 32 Ru, 32 Al, 2 O, 5 C, 6 F and 2 H in all, on 1.00 nm², which makes 1.00 of the added species per nm².", "definition": "A binding energy is the energy that takes one electron out of that atom's core shell, with the other electrons relaxed and the nuclei held, as in the main line of an X-ray photoelectron spectrum (XPS). It counts from the Fermi level. For a shift from a gas, the clean face's work function is added. A shift is this line less the other, so that a positive one is a higher binding energy. Its initial-state part is the change in the depth of the shell's Kohn–Sham level without a hole, and its final-state part is the rest, which is negative where the hole is better screened. Satellites, multiplets and vibrations are left out.", "method": "Plane-wave PAW DFT in VASP 6.6.1, in r²SCAN, RPBE and PBEsol, all on that one structure, with a cutoff of 450 eV, real-space projectors, Gaussian smearing of 0.15 eV, a Γ-centred 3×3 mesh, and the Coulomb kernel cut off across the vacuum. The PAW files are Ru, Al_GW, O, C, F and H. Each energy is the difference of two self-consistent total energies, with and without the hole (ΔSCF). The hole is spherical and has no spin, and the rest of the core is frozen. The runs have no spin. The electron goes to the Fermi level. Our own classical correction, for a charge and its mirror image with the calculated dipole, takes out the repulsion of the hole's periodic images. Charges are Bader's, from critic2, and count the hole's own. They're only a rough guide to a shift, since a hole makes its atom's basin swell, and the border between two atoms of one element moves easily. So a species' gain of Bader electrons overstates what the hole draws from the slab, most of all where its atom is bonded to the surface. A bond here is a distance within about 0.4 Å of the sum of two covalent radii.", "scale": "The calculation gives only differences, so each functional is made to match one measured line of each element, which no shift depends on: O 1s at 539.9 eV in H2O gas (as given by Ozaki et al., 2016); C 1s at 290.84 eV in CH4 gas (as given by Wang and Chong, 2025); F 1s at 694.31 eV in HF gas (as given by Beach, 1985); Ru 3d5/2 at 280 eV from the Fermi level in ruthenium (as given by the X-Ray Data Booklet); Al 2p3/2 at 72.7 eV from the Fermi level in aluminium (as given by Preobrajenski et al., 2021).", "known_errors": "Our lab check was on faces of metals, clean and with atoms or small molecules. r²SCAN missed 19 measured shifts of the substrate's own top atoms by 0.07 eV on average, or 20% of their mean size (RPBE by 0.06 eV and PBEsol by 0.06 eV), and by 0.1 at most, and had the right sign in 15 of the 15 of 0.2 eV or more. It missed 34 binding energies by 0.20 eV on average, or 0.05% (RPBE by 0.26 eV and PBEsol by 0.27 eV), and by 0.7 at most. In a change of those from one species or surface to another it missed by 0.29 eV, or 23% of the changes' mean size. That met our own marks. It had no case like this one, with such a species on this sort of substrate, so these values' errors may be larger. The scale of Ru and Al is set in a metallic crystal, and carries over to other materials less well. On such scales r²SCAN's binding energies of gases were off from measurements by -0.1 to +0.1 eV for Sn, -1.2 to -0.3 eV for Ti, -1.1 to -0.3 eV for Cr, +0.3 to +0.4 eV for Fe and +0.2 to +0.9 eV for Co (at most 0.3%), and no other element was tested. A distance between such a line and another element's has that error too, and shifts between like compounds should be surer. On the molecules by which we chose the PAW files, r²SCAN's shifts differed on average from those of all-electron PySCF, whose whole core relaxes, by 0.03 eV for O (2%; 8 molecules; 0.05 eV in the final-state part alone), 0.05 eV for C (1%; 10 molecules; 0.03 eV in the final-state part alone), 0.03 eV for F (3%; 8 molecules; 0.01 eV in the final-state part alone), 0.34 eV for Ru (5%; 3 molecules; 0.07 eV in the final-state part alone) and 0.15 eV for Al (6%; 6 molecules; 0.09 eV in the final-state part alone). In tests on Al, Cu or Ru, a line moved by 0.02 eV on average and 0.07 at most with the holes twice as far apart, at the same coverage (6 holes, in PBEsol); by 0.01 eV on average and 0.02 at most with a finer k-mesh (6 holes, in PBEsol); by 0.04 eV on average and 0.14 at most with a cutoff of 600 eV and exact projectors (6 holes, in r²SCAN). At the top of a tall species the holes' distance moved one by 0.11 eV. No thicker slab of a metal was tested. No shift of a surface species from a free molecule was checked against measurements, and such a one also has the error of the face's vacuum level. The lines are for this coverage, and include the field of the species in the other cells. In three PBEsol tests outside metals, a quarter of the coverage moved a line by 0.14 to 0.37 eV, or 14 to 27% of the species' change to the vacuum level. A line also depends on its structure: bonds 0.02 Å shorter moved one molecule's Hf 4f by 0.22 eV.", "substrate": {"about": "Its own lines are of a hole in a supercell of 128 atoms of the bulk crystal, at the slab's calculated lattice. The scales' crystals have lattices of their own, so even a pure metal's line can differ a little from the one that sets its scale.", "binding_energy_eV": {"Ru 3d5/2": {"r²SCAN": 278.67, "RPBE": 278.71, "PBEsol": 278.68}, "Al 2p3/2": {"r²SCAN": 71.62, "RPBE": 71.71, "PBEsol": 71.67}}, "clean_face's_work_function_eV": {"r²SCAN": 4.75, "RPBE": 4.58, "PBEsol": 4.8}, "work_function_with_the_species_in_r²SCAN_eV": 4.86}, "lines": [{"line": "O 1s", "atom": "O1", "which_is": "O in Hhfac, bonded to C, and to Al and Ru of the surface", "atoms_like_it_with_itself": 1, "bond_lengths_ang": {"C": [1.37], "surface Al": [1.92], "surface Ru": [2.2]}, "height_over_the_clean_face's_outermost_heavy_atom_ang": 1.5, "binding_energy_eV": {"r²SCAN": 531.52, "RPBE": 531.51, "PBEsol": 531.68}, "shifts": [{"from": "free Hhfac's O bonded to C", "eV": {"RPBE": -2.61, "PBEsol": -2.46}, "initial-state_part_in_r²SCAN_eV": 0.51, "final-state_part_in_r²SCAN_eV": -3.15}], "in_r²SCAN": {"bader_charge_without_and_with_the_hole_e": [-1.27, -0.81], "species'_gain_of_bader_electrons_with_the_hole": 0.63, "correction_for_the_hole's_images_already_included_eV": 0.0}}, {"line": "C 1s", "atom": "C2", "which_is": "C in Hhfac, bonded to O and 2 C, and to Ru of the surface", "atoms_like_it_with_itself": 2, "bond_lengths_ang": {"O": [1.42], "C": [1.44, 1.51], "surface Ru": [2.13]}, "height_over_the_clean_face's_outermost_heavy_atom_ang": 2.2, "binding_energy_eV": {"r²SCAN": 285.76, "RPBE": 285.74, "PBEsol": 285.89}, "shifts": [{"from": "free Hhfac's C bonded to O and 2 C (the one at 294.33 eV in r²SCAN, 1.31, 1.36 and 1.52 Å from its heavy neighbours)", "eV": {"r²SCAN": -3.82, "RPBE": -3.68, "PBEsol": -3.57}, "initial-state_part_in_r²SCAN_eV": -1.06, "final-state_part_in_r²SCAN_eV": -2.76}], "in_r²SCAN": {"bader_charge_without_and_with_the_hole_e": [0.42, -0.55], "species'_gain_of_bader_electrons_with_the_hole": 0.78, "range_of_the_like_atoms'_initial-state_shifts_from_this_one_eV": [0.0, 0.2], "correction_for_the_hole's_images_already_included_eV": -0.02}}, {"line": "F 1s", "atom": "F3", "which_is": "F in Hhfac, bonded to C", "atoms_like_it_with_itself": 6, "bond_lengths_ang": {"C": [1.34]}, "height_over_the_clean_face's_outermost_heavy_atom_ang": 3.0, "binding_energy_eV": {"r²SCAN": 687.46, "RPBE": 687.38, "PBEsol": 687.41}, "shifts": [{"from": "free Hhfac's F bonded to C (the mean of 6 such atoms, at 694.49 eV in r²SCAN, which lie from 694.41 to 694.63)", "eV": {"r²SCAN": -2.29, "RPBE": -2.3, "PBEsol": -2.24}, "initial-state_part_in_r²SCAN_eV": -0.33, "final-state_part_in_r²SCAN_eV": -1.96}], "in_r²SCAN": {"bader_charge_without_and_with_the_hole_e": [-0.67, 0.04], "species'_gain_of_bader_electrons_with_the_hole": 0.49, "range_of_the_like_atoms'_initial-state_shifts_from_this_one_eV": [-0.15, 0.2], "correction_for_the_hole's_images_already_included_eV": -0.1}}, {"line": "C 1s", "atom": "C4", "which_is": "C in Hhfac, bonded to H and 2 C, and to Ru of the surface", "atoms_like_it_with_itself": 1, "bond_lengths_ang": {"H": [1.09], "C": [1.44, 1.47], "surface Ru": [2.18]}, "height_over_the_clean_face's_outermost_heavy_atom_ang": 2.1, "binding_energy_eV": {"r²SCAN": 284.22, "RPBE": 284.25, "PBEsol": 284.37}, "shifts": [{"from": "free Hhfac's C bonded to H and 2 C", "eV": {"r²SCAN": -2.82, "RPBE": -2.75}, "initial-state_part_in_r²SCAN_eV": 0.11, "final-state_part_in_r²SCAN_eV": -2.93}], "in_r²SCAN": {"bader_charge_without_and_with_the_hole_e": [-0.13, -1.15], "species'_gain_of_bader_electrons_with_the_hole": 0.82, "correction_for_the_hole's_images_already_included_eV": -0.01}}, {"line": "O 1s", "atom": "O5", "which_is": "O in Hhfac, bonded to H and C", "atoms_like_it_with_itself": 1, "bond_lengths_ang": {"H": [0.97], "C": [1.42]}, "height_over_the_clean_face's_outermost_heavy_atom_ang": 2.5, "binding_energy_eV": {"r²SCAN": 532.74, "RPBE": 532.7, "PBEsol": 532.77}, "shifts": [{"from": "free Hhfac's O bonded to H and C", "eV": {"r²SCAN": -2.94, "RPBE": -2.94, "PBEsol": -2.83}, "initial-state_part_in_r²SCAN_eV": -0.87, "final-state_part_in_r²SCAN_eV": -2.07}], "in_r²SCAN": {"bader_charge_without_and_with_the_hole_e": [-1.22, -0.79], "species'_gain_of_bader_electrons_with_the_hole": 0.59, "correction_for_the_hole's_images_already_included_eV": -0.03}}, {"line": "C 1s", "atom": "C6", "which_is": "C in Hhfac, bonded to 3 F and C", "atoms_like_it_with_itself": 2, "bond_lengths_ang": {"F": [1.34, 1.34, 1.36], "C": [1.51]}, "height_over_the_clean_face's_outermost_heavy_atom_ang": 3.2, "binding_energy_eV": {"r²SCAN": 291.54, "RPBE": 291.29, "PBEsol": 291.34}, "shifts": [{"from": "free Hhfac's C bonded to 3 F and C (the one at 298.76 eV in r²SCAN, 1.32, 1.34, 1.35 and 1.54 Å from its heavy neighbours)", "eV": {"r²SCAN": -2.47, "RPBE": -2.46, "PBEsol": -2.41}, "initial-state_part_in_r²SCAN_eV": -0.27, "final-state_part_in_r²SCAN_eV": -2.2}], "in_r²SCAN": {"bader_charge_without_and_with_the_hole_e": [1.82, 0.82], "species'_gain_of_bader_electrons_with_the_hole": 0.68, "range_of_the_like_atoms'_initial-state_shifts_from_this_one_eV": [0.0, 0.06], "correction_for_the_hole's_images_already_included_eV": -0.06}}, {"line": "Ru 3d5/2", "atom": "Ru7", "which_is": "surface Ru bonded to 6 Al and 4 Ru, and to 2 C of the species", "atoms_like_it_with_itself": 1, "bond_lengths_ang": {"Al": [2.52, 2.6, 2.6, 2.66, 2.7, 2.7], "Ru": [2.95, 2.98, 3.08, 3.09], "species C": [2.13, 2.18]}, "height_over_the_clean_face's_outermost_heavy_atom_ang": 0.2, "binding_energy_eV": {"r²SCAN": 279.0, "RPBE": 279.02, "PBEsol": 278.99}, "shifts": [{"from": "the substrate's own line", "eV": {"r²SCAN": 0.33, "RPBE": 0.32, "PBEsol": 0.3}, "initial-state_part_in_r²SCAN_eV": 0.26, "final-state_part_in_r²SCAN_eV": 0.07}], "in_r²SCAN": {"bader_charge_without_and_with_the_hole_e": [-1.39, -1.34], "correction_for_the_hole's_images_already_included_eV": 0.0}}, {"line": "Al 2p3/2", "atom": "Al8", "which_is": "surface Al bonded to 6 Ru and 2 Al, and to O of the species", "atoms_like_it_with_itself": 1, "bond_lengths_ang": {"Ru": [2.56, 2.58, 2.58, 2.61, 2.66, 2.68], "Al": [2.93, 2.97], "species O": [1.92]}, "height_over_the_clean_face's_outermost_heavy_atom_ang": 0.1, "binding_energy_eV": {"r²SCAN": 72.36, "RPBE": 72.42, "PBEsol": 72.38}, "shifts": [{"from": "the substrate's own line", "eV": {"r²SCAN": 0.74, "RPBE": 0.72, "PBEsol": 0.7}, "initial-state_part_in_r²SCAN_eV": 0.82, "final-state_part_in_r²SCAN_eV": -0.08}], "in_r²SCAN": {"bader_charge_without_and_with_the_hole_e": [1.97, 0.81], "correction_for_the_hole's_images_already_included_eV": 0.0}}, {"line": "Ru 3d5/2", "atom": "Ru9", "which_is": "surface Ru bonded to 6 Al and 4 Ru, and to C and O of the species", "atoms_like_it_with_itself": 1, "bond_lengths_ang": {"Al": [2.53, 2.56, 2.57, 2.65, 2.68, 2.68], "Ru": [2.94, 2.98, 2.98, 2.99], "species C": [2.09], "species O": [2.2]}, "height_over_the_clean_face's_outermost_heavy_atom_ang": 0.0, "binding_energy_eV": {"r²SCAN": 279.05, "RPBE": 279.07, "PBEsol": 279.05}, "shifts": [{"from": "the substrate's own line", "eV": {"r²SCAN": 0.39, "RPBE": 0.36, "PBEsol": 0.37}, "initial-state_part_in_r²SCAN_eV": 0.38, "final-state_part_in_r²SCAN_eV": 0.01}], "in_r²SCAN": {"bader_charge_without_and_with_the_hole_e": [-1.24, -1.21], "correction_for_the_hole's_images_already_included_eV": 0.0}}], "agreement_of_the_functionals": {"shifts_whose_sign_they_agree_on": 9, "shifts_whose_sign_they_disagree_on": 0, "their_mean_span": "0.10 eV, or 5% of the shifts' mean size"}, "clean_face's_top_atoms'_binding_energies_in_r²SCAN_eV": ["Ru bonded to 6 Al and 4 Ru, 0.0 Å deep: 278.53", "Al bonded to 6 Ru and 4 Al, 0.0 Å deep: 71.71", "Al bonded to 8 Ru and 6 Al, 2.1 Å deep: 71.68", "Ru bonded to 8 Al and 6 Ru, 2.1 Å deep: 278.81"], "structure": {"about": "In Å, with z along the outward normal. The atoms with lines are numbered, and the rest of the species and the slab's nearest atoms follow.", "cell_ang": [[11.907, 0.0, 0.0], [-5.954, 8.42, 0.0], [0.0, 0.0, 21.0]], "atoms": ["O1 0.00 0.00 0.00", "C2 2.76 -0.94 0.70", "F3 -1.96 -1.14 1.50", "C4 1.58 -1.76 0.60", "O5 2.63 0.46 0.96", "C6 -0.70 -1.56 1.67", "Ru7 2.56 -1.56 -1.33", "Al8 1.07 0.65 -1.45", "Ru9 -0.42 -1.58 -1.47", "C 0.20 -1.26 0.50", "C 3.89 -1.49 1.55", "F 3.91 -2.83 1.59", "F 3.79 -1.05 2.82", "F 5.13 -1.09 1.12", "F -0.23 -0.95 2.78", "F -0.74 -2.88 1.93", "H 1.64 -2.75 1.06", "H 2.37 0.59 1.88", "Al 4.01 -3.60 -1.53", "Al -1.93 -3.61 -1.52", "Ru 2.53 2.75 -1.52", "Al -1.95 0.61 -1.53", "Al 1.06 -3.67 -1.57", "Al 1.06 -1.53 -3.58", "Ru -0.44 0.58 -3.55", "Ru 2.53 0.57 -3.58", "Al 4.00 0.60 -1.53", "Ru -0.44 2.77 -1.55", "Al -1.95 -1.52 -3.63", "Ru 5.51 -1.50 -1.48", "Al 4.03 -1.53 -3.59", "Ru -0.45 -3.61 -3.60", "Al 1.05 2.69 -3.62", "Ru -3.40 -1.48 -1.53", "Ru 2.54 -3.62 -3.61"]}, "run_times": ["the ground state of a slab in VASP, in PBEsol and then RPBE and then r²SCAN (79 atoms): 901 s on 16 vCPUs (AMD EPYC).", "a core hole of a slab in VASP, in PBEsol and then RPBE and then r²SCAN, 9 runs (79 atoms): 998 to 1,954 s each on 16 vCPUs (AMD EPYC, Intel Xeon)."]}